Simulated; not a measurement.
{"formula": "Bi6SeO12", "space_group": "R-3", "property": "spin–orbit splittings at the band edges", "method": {"name": "r²SCAN with spin–orbit coupling", "program": "dft", "known_error": "In our tests on 11 semiconductors with no atom heavier than tellurium, r²SCAN's split-off energies were typically 5% under the measured ones (in Carrier and Wei, arXiv:cond-mat/0403409), while its gaps are usually too narrow, and its spin splittings have had only one test against measurement (Sakano et al., arXiv:1205.3005)."}, "notes": ["The bands, and so the gap, were made self-consistent with spin–orbit coupling, with no atom moved.", "The crystal has an inversion, which with time reversal keeps every level twofold, so no band's spins are split.", "Coordinates of k are in the reciprocal axes of the conventional cell.", "The remaining notes are on the crystal's structure and ground state.", "With spin–orbit coupling a gap in r²SCAN is usually too narrow, so it needn't be nearer the real one than the gap without."], "values": {"r²SCAN_gap_without_the_coupling_eV": 2.29, "r²SCAN_gap_with_the_coupling_eV": 2.16, "valence_top_at": "near k = (0, 0, 0.88)", "conduction_bottom_at": "zone-boundary point k = (0, 1, 0.5)", "valence_spin_splitting_meV": 0, "valence_spin_splitting_coefficient_α_eV_Å": 0, "conduction_spin_splitting_meV": 0, "conduction_spin_splitting_coefficient_α_eV_Å": 0}, "structure": {"cell": {"a": 10.412, "c": 9.186}, "sites": [["Bi", "18f", 0.0471, 0.2372, 0.6597], ["Se", "3a", 0, 0, 0], ["O", "18f", 0.0363, 0.161, 0.8894], ["O", "18f", 0.0399, 0.203, 0.3922]], "relaxed_in": "r²SCAN", "starting_structure": "a calculated one from the Alexandria database"}, "ground_state": {"method": "r²SCAN", "program": "dft", "energy_above_hull_meV_per_atom": 103, "magnetic_order": "none"}, "notes_on_the_results": {"notes": ["Without the coupling, neither edge is a threefold level that lies clear of the other bands, so no split-off energy is given.", "The remaining notes are on the crystal's structure and ground state.", "Without spin–orbit coupling, a wide gap in r²SCAN of an oxide of Bi is typically within about 10% of the measured edge of absorption."]}, "run_times": {"this_property": ["r²SCAN+SOC single point with band energies (19 atoms, 54 k-points, with a search for the band edges over many further k-points): 15 s on 16 vCPUs (AMD EPYC)."]}}